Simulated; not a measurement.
{"formula": "InGaHfF6", "space_group": "C2", "property": "Raman spectrum", "method": {"name": "harmonic modes at Γ, from force constants, Born charges and Raman tensors by perturbation theory in r²SCAN, with Placzek's formula for a powder's areas at 532 nm and 300 K, off resonance", "program": "The DFT code, with our own scripts for the modes, their symmetries and their areas", "known_error": "In our tests on 40 insulators, half of 110 measured Raman lines were met within 1.4%, and nine in ten within 7%; none of those crystals had an imaginary mode at Γ."}, "notes": ["Strongest means of largest area. Widths aren't calculated, and a narrow line may stand taller.", "A mode whose frequency is imaginary or zero has no Raman strength.", "Only a few kinds of bond are examined in naming a mode's motion, so it may also stretch others.", "Polar modes are given at their transverse frequencies, with only the Raman area that is scattered within about 15 cm⁻¹ of those. Their longitudinal and oblique waves scatter at other frequencies, and are left out of the lines, the total and the shares.", "A negative frequency is an imaginary one.", "Stability away from Γ wasn't calculated.", "The values leave out spin–orbit coupling.", "The remaining notes are on the crystal's structure and ground state.", "The gap of a halide in r²SCAN is typically 25 to 35% too narrow, by our tests."], "caution": "Some of these results are doubtful; see the notes after them.", "structure": {"cell": {"a": 6.009, "b": 11.808, "c": 5.027, "beta": 87.19}, "sites": [["In", "2a", 0, 0, 0], ["Ga", "2b", 0, 0.348, 0.5], ["Hf", "2b", 0, 0.6941, 0.5], ["F", "4c", 0.1229, 0.5785, 0.2514], ["F", "4c", 0.1261, 0.8201, 0.2625], ["F", "4c", 0.2034, 0.2063, 0.3262]], "relaxed_in": "r²SCAN", "starting_structure": "a calculated one from the Alexandria database"}, "values": {"lines_allowed_by_symmetry": 24, "strongest_line_cm-1": null, "strongest_line_percent_of_area": null, "strongest_line_efficiency_1e-9_per_cm_per_sr": null, "total_efficiency_1e-9_per_cm_per_sr": null, "lines": [{"frequency_cm-1": -57, "symmetry": "B", "area_percent_of_strongest": null, "kinetic_energy_and_motion": "F 83%; turns HfF₆ groups"}, {"frequency_cm-1": 36, "symmetry": "B", "area_percent_of_strongest": null, "kinetic_energy_and_motion": "Ga 68%, F 17%"}, {"frequency_cm-1": 39, "symmetry": "A", "area_percent_of_strongest": null, "kinetic_energy_and_motion": "In 71%, F 17%"}, {"frequency_cm-1": 41, "symmetry": "B", "area_percent_of_strongest": null, "kinetic_energy_and_motion": "In 59%, F 26%"}, {"frequency_cm-1": 55, "symmetry": "B", "area_percent_of_strongest": null, "kinetic_energy_and_motion": "F 51%, In 41%"}, {"frequency_cm-1": 62, "symmetry": "B", "area_percent_of_strongest": null, "kinetic_energy_and_motion": "F 47%, In 40%"}, {"frequency_cm-1": 72, "symmetry": "B", "area_percent_of_strongest": null, "kinetic_energy_and_motion": "Ga 47%, F 37%"}, {"frequency_cm-1": 97, "symmetry": "A", "area_percent_of_strongest": null, "kinetic_energy_and_motion": "F 97%; turns HfF₆ groups"}, {"frequency_cm-1": 111, "symmetry": "A", "area_percent_of_strongest": null, "kinetic_energy_and_motion": "Ga 60%, F 27%"}, {"frequency_cm-1": 127, "symmetry": "B", "area_percent_of_strongest": null, "kinetic_energy_and_motion": "F 96%; bends HfF₆ groups"}, {"frequency_cm-1": 135, "symmetry": "A", "area_percent_of_strongest": null, "kinetic_energy_and_motion": "F 95%; bends HfF₆ groups"}, {"frequency_cm-1": 173, "symmetry": "A", "area_percent_of_strongest": null, "kinetic_energy_and_motion": "F 77%, Hf 18%; bends HfF₆ groups"}, {"frequency_cm-1": 176, "symmetry": "B", "area_percent_of_strongest": null, "kinetic_energy_and_motion": "F 79%; bends HfF₆ groups"}, {"frequency_cm-1": 189, "symmetry": "B", "area_percent_of_strongest": null, "kinetic_energy_and_motion": "F 51%, Hf 34%; bends HfF₆ groups"}, {"frequency_cm-1": 204, "symmetry": "A", "area_percent_of_strongest": null, "kinetic_energy_and_motion": "F 86%; bends HfF₆ groups"}, {"frequency_cm-1": 206, "symmetry": "B", "area_percent_of_strongest": null, "kinetic_energy_and_motion": "F 98%; bends HfF₆ groups"}, {"frequency_cm-1": 217, "symmetry": "A", "area_percent_of_strongest": null, "kinetic_energy_and_motion": "F 98%; bends HfF₆ groups"}, {"frequency_cm-1": 267, "symmetry": "A", "area_percent_of_strongest": null, "kinetic_energy_and_motion": "F 96%; bends HfF₆ groups"}, {"frequency_cm-1": 401, "symmetry": "B", "area_percent_of_strongest": null, "kinetic_energy_and_motion": "F 87%; stretches Hf–F antisymmetrically"}, {"frequency_cm-1": 424, "symmetry": "A", "area_percent_of_strongest": null, "kinetic_energy_and_motion": "F 92%; stretches Hf–F antisymmetrically"}, {"frequency_cm-1": 429, "symmetry": "B", "area_percent_of_strongest": null, "kinetic_energy_and_motion": "F 87%; stretches Hf–F antisymmetrically"}, {"frequency_cm-1": 470, "symmetry": "A", "area_percent_of_strongest": null, "kinetic_energy_and_motion": "F 91%; stretches Hf–F antisymmetrically"}, {"frequency_cm-1": 484, "symmetry": "B", "area_percent_of_strongest": null, "kinetic_energy_and_motion": "F 93%; stretches Hf–F antisymmetrically"}, {"frequency_cm-1": 583, "symmetry": "A", "area_percent_of_strongest": null, "kinetic_energy_and_motion": "F 99%; stretches Hf–F symmetrically"}], "optical_modes_by_where_symmetry_allows_them": {"Raman and infrared": "11A + 13B"}, "mean_electronic_permittivity": 2.75}, "ground_state": {"method": "r²SCAN", "program": "dft", "energy_above_hull_meV_per_atom": 167, "magnetic_order": "none"}, "notes_on_the_results": {"notes": ["Its lines under 50 cm⁻¹ aren't counted among the strongest, in the shares or in the efficiencies. They lie close to the laser's own line, and their areas go nearly as the inverse square of an unsure frequency. As calculated, and in percent of the strongest line above 50 cm⁻¹, those areas are 32 at 36, 42 at 39 and 30 at 41 cm⁻¹.", "By the unsettled areas, the line of largest area above 50 cm⁻¹, at 583 cm⁻¹ and of symmetry A, has an efficiency of 54.6 × 10⁻⁹ per cm and steradian, and 33% of the area of all the transverse lines above 50 cm⁻¹. Together, they have 168 × 10⁻⁹ per cm and steradian.", "No strongest line or area counts as a value, since the structure is unstable as calculated.", "In the vibration at 583 cm⁻¹, with the largest move of an atom taken as 0.1 Å, the first-order changes of length include +0.05 to +0.10 Å for Hf–F (1.97 to 2.03 Å long, and changing most at 1.97).", "For the three strongest lines above 50 cm⁻¹ by the unsettled areas, the sites with at least 15% of the kinetic energy are: F1 (59%), F2 (24%) and F3 (17%) in the A line at 583 cm⁻¹; F2 (50%), F1 (25%) and F3 (23%) in the A line at 217 cm⁻¹; F3 (66%) and F1 (26%) in the B line at 206 cm⁻¹. An element's sites are numbered in the structure's order.", "An imaginary frequency means that in r²SCAN the crystal would distort along that vibration. Moving the atoms along the vibration at 57i cm⁻¹ would lower the space group to P1.", "The remaining notes are on the crystal's structure and ground state.", "The crystal's relaxation moved far from the starting structure."]}, "run_times": {"this_property": ["r²SCAN DFPT Γ-point phonons, permittivity and Born charges with their ground state (9 atoms, 48 k-points, further k-points of its own for the field's response): 13 s on 16 vCPUs (AMD EPYC).", "r²SCAN DFPT Raman tensors and χ⁽²⁾ with their ground state (9 atoms, 3×3×3 k-mesh, 4×4×4 k-mesh for the density and further k-points of its own for the field's response): 1.9 min on 16 vCPUs (Intel Xeon).", "Together these used 34 vCPU-minutes."]}}